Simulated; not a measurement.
{"material": "amorphous Zr₀.₆Ta₀.₄O₂.₂ on GaP", "family": "amorphous insulators on silicon, germanium and other cubic channels", "design": {"channel": "GaP", "host": "Zr", "guest": "Ta", "share": 0.4, "nitrogen": 0}, "what": "one periodic stack of amorphous Zr₀.₆Ta₀.₄O₂.₂ and GaP(001), with two interfaces", "formula": "Ga48Ta14Zr21O89P40", "method": "A stack is periodic, with two abrupt interfaces on GaP(001), and has no native oxide, interlayer, hydrogen or fixed charge. Both of the channel's faces end in Ga. The insulator has just enough extra anions to take the electrons of the faces' cut bonds. The insulator was melted and quenched between the faces by the learned potential PET-MAD, with every mass set to 25 u, under restraints that keep the channel whole, its back bonds free of anions, the anions apart and the film unpolarised. Then r²SCAN relaxed it for up to about eight steps at one k-point, with the channel's inner planes held, and lined up the two sides by the potentials at their atoms. The insulator's edges are medians over 6 cells of the glass alone, which PET-MAD quenched and r²SCAN relaxed. They are from PBE0 with 1/ε∞ of exact exchange, in one snapshot of PET-MAD's zero-point and 300 K vibrations. The channel's edges are HSE06's at r²SCAN's lattice, with the valence edge raised as spin–orbit coupling raises r²SCAN's. The code is our DFT code, but for the channel's lattice and spin–orbit shift and the glass's ε∞, which are VASP's.", "check_against_measurements": {"summary": "This method failed its check, against internal photoemission from one group on 12 channels and photoemission from seven groups on silicon. Between channels, a change in the insulator's conduction edge over the channel's valence edge was 0.68 eV off (root mean square), where 0.5 was allowed and predicting no change gives 0.70. A change of insulator was 0.69 eV off for electrons, against 0.64, and 0.87 for holes, against 0.92. Without silica, both were about twice as far off as predicting no change. Against internal photoemission, the conduction edges of insulators other than silica lay 0.5 eV too low on silicon, on average, and 0.5 eV too high on germanium. Barriers for holes were 0.7 eV too high on average, and Al₂O₃'s and HfO₂'s on silicon 0.9 to 2.3 eV too high. Nine of the alloy channels weren't compared, SiGe among them. The channel's gap, which the barrier for electrons subtracts, is unchecked, as are the density, the permittivity and the bonds.", "properties": {}}, "caveats": ["The potential feels no long-range field, and it sets where the ions near the interface end up, and so the interface's dipole. Melting eight pairs again in r²SCAN moved their mean barriers by up to 0.7 eV, and the standard errors leave that out.", "A stack has a gap if r²SCAN gives it over 0.3 eV at its one k-point. The others are averaged in, and the mean is unsound if they are the majority.", "By our own rule, a cell is partly crystallised if its cations' strongest Bragg peak is over half a perfect crystal's. Glassy ones have 0.15 to 0.4 of it, and some lie between.", "The hybrid's gaps of these glasses can miss those of real films by about 2 eV either way. Silica's is 9.9 eV against a measured 8.9 (Afanas'ev and Stesmans, 2000)."], "this_stack": {"electron_barrier_ev": 1.221, "hole_barrier_ev": 2.029, "r2scan_gap_at_one_k_point_ev": 2.34}, "mean_of_all_stacks": {"electron_barrier_ev": 0.908, "hole_barrier_ev": 2.342, "percent_with_a_gap": 100.0}, "partly_crystallised": false, "strongest_bragg_peak_of_the_cations": 0.46, "mean_atom_of_the_channel_faces": {"bonds_to_insulator_anions": 2.062, "bonds_to_insulator_cations": 0.0, "bonds_along_the_face": 0.0, "share_with_under_four_bonds": 0.0}, "largest_force_left_ev_angstrom": 0.1, "quench_ps": 13.8, "structure_from_learned_potential": {"lattice_angstrom": [[10.9, 0.0, 0.0], [0.0, 10.9, 0.0], [0.0, 0.0, 30.439]], "sites_fractional": [["Ga", 0.0074, 0.0132, 0.4375], ["Ga", 0.2262, 0.2289, 0.4506], ["Ga", 0.9587, 0.4628, 0.457], ["Ga", 0.2288, 0.7389, 0.4481], ["Ga", 0.5421, 0.0315, 0.4508], ["Ga", 0.7452, 0.2502, 0.4458], ["Ga", 0.4981, 0.5002, 0.4414], ["Ga", 0.725, 0.7215, 0.4502], ["P", 0.1156, 0.3732, 0.4088], ["P", 0.378, 0.1237, 0.4086], ["P", 0.1257, 0.8715, 0.4005], ["P", 0.3607, 0.6201, 0.4027], ["P", 0.6201, 0.3707, 0.4002], ["P", 0.8705, 0.132, 0.3988], ["P", 0.6259, 0.8732, 0.4062], ["P", 0.8726, 0.6158, 0.408], ["Ga", 0.0004, 0.2535, 0.3576], ["Ga", 0.2546, 0.9994, 0.3591], ["Ga", 0.9952, 0.7446, 0.3594], ["Ga", 0.2422, 0.4935, 0.3588], ["Ga", 0.4945, 0.246, 0.3581], ["Ga", 0.7487, 0.9961, 0.3583], ["Ga", 0.4951, 0.7504, 0.3601], ["Ga", 0.7497, 0.4993, 0.3586], ["P", 0.125, 0.125, 0.3133], ["P", 0.375, 0.375, 0.3133], ["P", 0.125, 0.625, 0.3133], ["P", 0.375, 0.875, 0.3133], ["P", 0.625, 0.125, 0.3133], ["P", 0.875, 0.375, 0.3133], ["P", 0.625, 0.625, 0.3133], ["P", 0.875, 0.875, 0.3133], ["Ga", 0.0, 0.0, 0.2686], ["Ga", 0.25, 0.25, 0.2686], ["Ga", 0.0, 0.5, 0.2686], ["Ga", 0.25, 0.75, 0.2686], ["Ga", 0.5, 0.0, 0.2686], ["Ga", 0.75, 0.25, 0.2686], ["Ga", 0.5, 0.5, 0.2686], ["Ga", 0.75, 0.75, 0.2686], ["P", 0.125, 0.375, 0.2238], ["P", 0.375, 0.125, 0.2238], ["P", 0.125, 0.875, 0.2238], ["P", 0.375, 0.625, 0.2238], ["P", 0.625, 0.375, 0.2238], ["P", 0.875, 0.125, 0.2238], ["P", 0.625, 0.875, 0.2238], ["P", 0.875, 0.625, 0.2238], ["Ga", 0.0, 0.25, 0.179], ["Ga", 0.25, 0.0, 0.179], ["Ga", 0.0, 0.75, 0.179], ["Ga", 0.25, 0.5, 0.179], ["Ga", 0.5, 0.25, 0.179], ["Ga", 0.75, 0.0, 0.179], ["Ga", 0.5, 0.75, 0.179], ["Ga", 0.75, 0.5, 0.179], ["P", 0.125, 0.125, 0.1343], ["P", 0.375, 0.375, 0.1343], ["P", 0.125, 0.625, 0.1343], ["P", 0.375, 0.875, 0.1343], ["P", 0.625, 0.125, 0.1343], ["P", 0.875, 0.375, 0.1343], ["P", 0.625, 0.625, 0.1343], ["P", 0.875, 0.875, 0.1343], ["Ga", 0.0028, 0.0008, 0.0876], ["Ga", 0.2488, 0.2506, 0.0875], ["Ga", 0.0034, 0.5009, 0.0876], ["Ga", 0.2546, 0.7468, 0.0869], ["Ga", 0.4973, 0.9995, 0.0886], ["Ga", 0.7491, 0.2517, 0.0897], ["Ga", 0.5013, 0.4995, 0.0889], ["Ga", 0.7542, 0.7479, 0.0882], ["P", 0.1292, 0.3801, 0.0415], ["P", 0.3759, 0.1236, 0.0411], ["P", 0.1315, 0.8728, 0.0411], ["P", 0.3827, 0.6213, 0.0402], ["P", 0.6286, 0.3775, 0.044], ["P", 0.8808, 0.1392, 0.0448], ["P", 0.6238, 0.8738, 0.0441], ["P", 0.8826, 0.6267, 0.0409], ["Ga", 0.994, 0.2711, 0.9947], ["Ga", 0.2324, 0.0176, 0.9958], ["Ga", 0.9879, 0.7721, 0.9958], ["Ga", 0.2682, 0.4864, 0.9937], ["Ga", 0.492, 0.2662, 0.0002], ["Ga", 0.7609, 0.0019, 0.0076], ["Ga", 0.5343, 0.7219, 0.9978], ["Ga", 0.7619, 0.4941, 0.9976], ["Zr", 0.602, 0.5526, 0.7271], ["O", 0.7672, 0.7604, 0.506], ["O", 0.3222, 0.9708, 0.8347], ["O", 0.7751, 0.0234, 0.8652], ["O", 0.6899, 0.8349, 0.6368], ["Zr", 0.5463, 0.956, 0.6568], ["O", 0.2013, 0.6588, 0.6817], ["Zr", 0.8598, 0.3849, 0.5549], ["O", 0.992, 0.4937, 0.5171], ["O", 0.2938, 0.3995, 0.6086], ["Zr", 0.903, 0.5029, 0.672], ["Ta", 0.015, 0.0032, 0.7368], ["O", 0.2829, 0.257, 0.8885], ["O", 0.93, 0.5668, 0.9132], ["O", 0.1141, 0.1082, 0.4717], ["O", 0.7396, 0.5316, 0.5485], ["Ta", 0.2922, 0.0089, 0.6131], ["O", 0.75, 0.9821, 0.5527], ["O", 0.2226, 0.7961, 0.8787], ["O", 0.7235, 0.469, 0.6786], ["O", 0.2673, 0.9583, 0.5483], ["O", 0.4515, 0.5385, 0.6867], ["O", 0.0186, 0.3617, 0.6924], ["O", 0.8603, 0.3796, 0.9693], ["O", 0.4911, 0.7876, 0.9433], ["O", 0.1132, 0.1131, 0.7013], ["O", 0.7091, 0.703, 0.7224], ["Zr", 0.3764, 0.3438, 0.5524], ["Zr", 0.0948, 0.7236, 0.6386], ["Zr", 0.138, 0.1408, 0.9117], ["O", 0.6389, 0.1087, 0.6219], ["O", 0.0451, 0.7073, 0.8251], ["O", 0.4106, 0.3928, 0.8344], ["Ta", 0.366, 0.0768, 0.787], ["O", 0.4764, 0.7385, 0.8609], ["O", 0.8393, 0.3548, 0.4788], ["Ta", 0.7835, 0.8206, 0.686], ["O", 0.4514, 0.9247, 0.5951], ["O", 0.263, 0.5677, 0.8348], ["Zr", 0.9229, 0.1197, 0.8306], ["O", 0.1939, 0.5705, 0.9493], ["Ta", 0.5771, 0.5627, 0.5351], ["O", 0.5155, 0.3097, 0.6563], ["Zr", 0.8654, 0.9087, 0.9165], ["O", 0.3492, 0.8108, 0.4804], ["Ta", 0.3767, 0.4006, 0.6629], ["O", 0.1993, 0.6884, 0.58], ["O", 0.9026, 0.9526, 0.6916], ["O", 0.0126, 0.5623, 0.6072], ["Zr", 0.6224, 0.117, 0.5544], ["O", 0.8584, 0.0025, 0.7736], ["Zr", 0.934, 0.3902, 0.8993], ["O", 0.5303, 0.0183, 0.8889], ["Zr", 0.9948, 0.537, 0.7965], ["O", 0.644, 0.1479, 0.4776], ["O", 0.6485, 0.6067, 0.969], ["Zr", 0.709, 0.1011, 0.7514], ["O", 0.0852, 0.4669, 0.8646], ["O", 0.9153, 0.7058, 0.6657], ["O", 0.996, 0.2526, 0.5462], ["O", 0.4397, 0.8271, 0.6834], ["Ta", 0.8686, 0.8862, 0.5284], ["O", 0.8677, 0.4467, 0.8298], ["O", 0.4554, 0.5255, 0.9032], ["O", 0.5605, 0.2285, 0.9451], ["Zr", 0.6149, 0.6639, 0.9036], ["Ta", 0.6634, 0.1286, 0.8982], ["O", 0.2442, 0.2668, 0.5102], ["Ta", 0.4103, 0.8631, 0.5338], ["O", 0.1184, 0.4073, 0.7769], ["O", 0.8636, 0.8844, 0.9839], ["O", 0.808, 0.2529, 0.8828], ["O", 0.3195, 0.9876, 0.7406], ["O", 0.9288, 0.5501, 0.7381], ["Zr", 0.3972, 0.8915, 0.8973], ["O", 0.263, 0.2156, 0.7858], ["O", 0.5812, 0.2611, 0.8645], ["Zr", 0.4446, 0.3436, 0.9042], ["O", 0.103, 0.8597, 0.7254], ["Zr", 0.6966, 0.3722, 0.8249], ["O", 0.8994, 0.9273, 0.4702], ["O", 0.4585, 0.4498, 0.499], ["O", 0.4517, 0.1884, 0.5603], ["O", 0.3768, 0.3678, 0.9708], ["O", 0.0072, 0.179, 0.768], ["Ta", 0.1102, 0.135, 0.5385], ["O", 0.2745, 0.3267, 0.7039], ["O", 0.5175, 0.9766, 0.5091], ["O", 0.7519, 0.7801, 0.8964], ["O", 0.7739, 0.2104, 0.8003], ["O", 0.0785, 0.9703, 0.8022], ["Ta", 0.171, 0.8302, 0.8202], ["O", 0.6087, 0.6049, 0.4695], ["Ta", 0.0656, 0.637, 0.5472], ["O", 0.0555, 0.2947, 0.9367], ["O", 0.0101, 0.0, 0.5444], ["O", 0.1026, 0.1144, 0.9778], ["O", 0.6635, 0.9524, 0.7102], ["O", 0.281, 0.0014, 0.9354], ["Zr", 0.6981, 0.2808, 0.6452], ["O", 0.7144, 0.2709, 0.5611], ["O", 0.2766, 0.765, 0.7794], ["O", 0.1955, 0.1451, 0.5938], ["Zr", 0.0988, 0.6369, 0.9015], ["O", 0.8561, 0.3665, 0.6214], ["O", 0.645, 0.4137, 0.7656], ["Zr", 0.2201, 0.3629, 0.8338], ["O", 0.3924, 0.0735, 0.6555], ["O", 0.7443, 0.2038, 0.7002], ["Ta", 0.1165, 0.2732, 0.7295], ["O", 0.5019, 0.7143, 0.548], ["O", 0.7419, 0.0485, 0.9483], ["Ta", 0.433, 0.5752, 0.8349], ["O", 0.4845, 0.602, 0.7773], ["O", 0.1266, 0.6776, 0.4904], ["O", 0.9633, 0.7676, 0.5631], ["O", 0.634, 0.5385, 0.8529], ["O", 0.1985, 0.889, 0.6418], ["O", 0.0622, 0.2319, 0.8537], ["O", 0.5114, 0.4621, 0.5779], ["Zr", 0.2834, 0.8056, 0.7136], ["O", 0.0027, 0.0226, 0.8891], ["O", 0.0156, 0.7852, 0.9347], ["O", 0.5325, 0.1059, 0.7767]]}, "structure_after_r2scan": {"lattice_angstrom": [[10.9, 0.0, 0.0], [0.0, 10.9, 0.0], [0.0, 0.0, 30.439]], "sites_fractional": [["Ga", 0.0102, 0.0142, 0.4391], ["Ga", 0.2279, 0.2283, 0.4527], ["Ga", 0.9614, 0.4613, 0.4577], ["Ga", 0.2314, 0.7411, 0.4482], ["Ga", 0.5436, 0.0325, 0.4527], ["Ga", 0.7483, 0.2513, 0.4473], ["Ga", 0.5012, 0.5015, 0.4426], ["Ga", 0.7284, 0.723, 0.451], ["P", 0.1174, 0.3721, 0.4097], ["P", 0.38, 0.1247, 0.4097], ["P", 0.1269, 0.8731, 0.4009], ["P", 0.3631, 0.621, 0.4035], ["P", 0.6222, 0.3709, 0.4012], ["P", 0.8725, 0.1324, 0.4], ["P", 0.6271, 0.8747, 0.4073], ["P", 0.8746, 0.6155, 0.4087], ["Ga", 0.0013, 0.2537, 0.3578], ["Ga", 0.2559, 0.0009, 0.3593], ["Ga", 0.9961, 0.7449, 0.3596], ["Ga", 0.2431, 0.4942, 0.3592], ["Ga", 0.4959, 0.2468, 0.3584], ["Ga", 0.7497, 0.9971, 0.3587], ["Ga", 0.4968, 0.7514, 0.3603], ["Ga", 0.7507, 0.5, 0.3589], ["P", 0.125, 0.125, 0.3133], ["P", 0.375, 0.375, 0.3133], ["P", 0.125, 0.625, 0.3133], ["P", 0.375, 0.875, 0.3133], ["P", 0.625, 0.125, 0.3133], ["P", 0.875, 0.375, 0.3133], ["P", 0.625, 0.625, 0.3133], ["P", 0.875, 0.875, 0.3133], ["Ga", 0.0, 0.0, 0.2686], ["Ga", 0.25, 0.25, 0.2686], ["Ga", 0.0, 0.5, 0.2686], ["Ga", 0.25, 0.75, 0.2686], ["Ga", 0.5, 0.0, 0.2686], ["Ga", 0.75, 0.25, 0.2686], ["Ga", 0.5, 0.5, 0.2686], ["Ga", 0.75, 0.75, 0.2686], ["P", 0.125, 0.375, 0.2238], ["P", 0.375, 0.125, 0.2238], ["P", 0.125, 0.875, 0.2238], ["P", 0.375, 0.625, 0.2238], ["P", 0.625, 0.375, 0.2238], ["P", 0.875, 0.125, 0.2238], ["P", 0.625, 0.875, 0.2238], ["P", 0.875, 0.625, 0.2238], ["Ga", 0.0, 0.25, 0.179], ["Ga", 0.25, 0.0, 0.179], ["Ga", 0.0, 0.75, 0.179], ["Ga", 0.25, 0.5, 0.179], ["Ga", 0.5, 0.25, 0.179], ["Ga", 0.75, 0.0, 0.179], ["Ga", 0.5, 0.75, 0.179], ["Ga", 0.75, 0.5, 0.179], ["P", 0.125, 0.125, 0.1343], ["P", 0.375, 0.375, 0.1343], ["P", 0.125, 0.625, 0.1343], ["P", 0.375, 0.875, 0.1343], ["P", 0.625, 0.125, 0.1343], ["P", 0.875, 0.375, 0.1343], ["P", 0.625, 0.625, 0.1343], ["P", 0.875, 0.875, 0.1343], ["Ga", 0.0022, 0.001, 0.0876], ["Ga", 0.2484, 0.251, 0.0874], ["Ga", 0.0025, 0.5014, 0.0878], ["Ga", 0.2535, 0.7473, 0.0873], ["Ga", 0.4967, 0.9999, 0.0889], ["Ga", 0.7483, 0.2523, 0.0899], ["Ga", 0.4996, 0.5004, 0.089], ["Ga", 0.7527, 0.7491, 0.0885], ["P", 0.1277, 0.3808, 0.0419], ["P", 0.3756, 0.1238, 0.0415], ["P", 0.1304, 0.8728, 0.0414], ["P", 0.379, 0.6211, 0.0408], ["P", 0.6267, 0.3781, 0.0447], ["P", 0.8794, 0.1393, 0.0452], ["P", 0.6204, 0.8724, 0.0445], ["P", 0.8807, 0.6278, 0.0418], ["Ga", 0.992, 0.2713, 0.9954], ["Ga", 0.2322, 0.017, 0.9964], ["Ga", 0.986, 0.772, 0.9961], ["Ga", 0.2644, 0.4881, 0.9933], ["Ga", 0.489, 0.2685, 0.0008], ["Ga", 0.7576, 0.001, 0.0089], ["Ga", 0.5287, 0.7221, 0.9981], ["Ga", 0.7582, 0.4964, 0.9987], ["Zr", 0.6037, 0.5453, 0.7286], ["O", 0.7685, 0.7599, 0.5074], ["O", 0.3247, 0.9732, 0.834], ["O", 0.7732, 0.0265, 0.8671], ["O", 0.6902, 0.8273, 0.638], ["Zr", 0.5495, 0.9516, 0.6572], ["O", 0.1958, 0.6597, 0.685], ["Zr", 0.869, 0.3849, 0.5566], ["O", 0.9995, 0.491, 0.5178], ["O", 0.2995, 0.3996, 0.6096], ["Zr", 0.9022, 0.4978, 0.6736], ["Ta", 0.0159, 0.9991, 0.7408], ["O", 0.2773, 0.2578, 0.8904], ["O", 0.9253, 0.5693, 0.914], ["O", 0.1176, 0.1068, 0.4738], ["O", 0.7465, 0.5301, 0.5499], ["Ta", 0.2879, 0.0038, 0.617], ["O", 0.7549, 0.9821, 0.5547], ["O", 0.214, 0.7966, 0.875], ["O", 0.7227, 0.4633, 0.6794], ["O", 0.2706, 0.9678, 0.551], ["O", 0.4502, 0.5326, 0.6894], ["O", 0.021, 0.3579, 0.6938], ["O", 0.8583, 0.383, 0.9711], ["O", 0.4831, 0.7848, 0.9437], ["O", 0.1143, 0.1048, 0.7041], ["O", 0.7103, 0.6991, 0.724], ["Zr", 0.3825, 0.3479, 0.5529], ["Zr", 0.0959, 0.7177, 0.6385], ["Zr", 0.1344, 0.1403, 0.9133], ["O", 0.6376, 0.103, 0.6223], ["O", 0.0422, 0.7035, 0.8233], ["O", 0.4047, 0.3913, 0.8357], ["Ta", 0.3664, 0.0778, 0.7867], ["O", 0.4725, 0.7356, 0.8613], ["O", 0.8433, 0.3538, 0.4809], ["Ta", 0.7845, 0.8142, 0.6873], ["O", 0.4419, 0.9103, 0.5995], ["O", 0.2563, 0.5629, 0.8333], ["Zr", 0.926, 0.1113, 0.8319], ["O", 0.1876, 0.5752, 0.95], ["Ta", 0.5851, 0.5662, 0.5359], ["O", 0.5186, 0.3043, 0.6581], ["Zr", 0.8592, 0.909, 0.9182], ["O", 0.3452, 0.8125, 0.4837], ["Ta", 0.3796, 0.3947, 0.6642], ["O", 0.2034, 0.6911, 0.5804], ["O", 0.9175, 0.9335, 0.6944], ["O", 0.0199, 0.5587, 0.6058], ["Zr", 0.6286, 0.1188, 0.5542], ["O", 0.8565, 0.0003, 0.7739], ["Zr", 0.926, 0.3926, 0.9012], ["O", 0.5262, 0.0148, 0.8915], ["Zr", 0.9879, 0.5315, 0.7977], ["O", 0.6471, 0.1486, 0.4796], ["O", 0.6425, 0.6065, 0.9703], ["Zr", 0.7104, 0.1051, 0.752], ["O", 0.0798, 0.4664, 0.8656], ["O", 0.9162, 0.6969, 0.6658], ["O", 0.0016, 0.2491, 0.5489], ["O", 0.4456, 0.8258, 0.6886], ["Ta", 0.8715, 0.8857, 0.5293], ["O", 0.861, 0.4449, 0.8321], ["O", 0.4444, 0.5266, 0.9037], ["O", 0.557, 0.2313, 0.9457], ["Zr", 0.6088, 0.6623, 0.9046], ["Ta", 0.6583, 0.1294, 0.8997], ["O", 0.2484, 0.2647, 0.5125], ["Ta", 0.4115, 0.8637, 0.536], ["O", 0.1117, 0.4019, 0.7778], ["O", 0.8622, 0.885, 0.9857], ["O", 0.7894, 0.2638, 0.8877], ["O", 0.3157, 0.9863, 0.7415], ["O", 0.9198, 0.5416, 0.7395], ["Zr", 0.3917, 0.8906, 0.8964], ["O", 0.2596, 0.2145, 0.7865], ["O", 0.5691, 0.2522, 0.8637], ["Zr", 0.4396, 0.3436, 0.9046], ["O", 0.1078, 0.8505, 0.7437], ["Zr", 0.6907, 0.3664, 0.8271], ["O", 0.9007, 0.9292, 0.4715], ["O", 0.4638, 0.4527, 0.5004], ["O", 0.4602, 0.1936, 0.561], ["O", 0.3736, 0.3692, 0.9716], ["O", 0.0052, 0.1751, 0.7687], ["Ta", 0.1169, 0.1315, 0.541], ["O", 0.2763, 0.3194, 0.7049], ["O", 0.5193, 0.9771, 0.5115], ["O", 0.7442, 0.7803, 0.8989], ["O", 0.7752, 0.2063, 0.803], ["O", 0.0698, 0.9776, 0.809], ["Ta", 0.1653, 0.8274, 0.8156], ["O", 0.6132, 0.605, 0.4703], ["Ta", 0.0701, 0.6373, 0.5468], ["O", 0.0486, 0.2939, 0.9372], ["O", 0.0141, 0.9981, 0.5457], ["O", 0.1058, 0.1195, 0.9799], ["O", 0.6733, 0.9521, 0.7094], ["O", 0.2761, 0.9981, 0.9359], ["Zr", 0.7006, 0.2772, 0.6443], ["O", 0.7216, 0.2704, 0.5649], ["O", 0.2932, 0.7613, 0.7818], ["O", 0.194, 0.1422, 0.5984], ["Zr", 0.0942, 0.6399, 0.9012], ["O", 0.861, 0.3661, 0.6231], ["O", 0.6447, 0.4044, 0.7664], ["Zr", 0.2138, 0.3609, 0.8349], ["O", 0.3941, 0.0691, 0.6573], ["O", 0.7496, 0.2013, 0.6994], ["Ta", 0.1181, 0.2687, 0.7307], ["O", 0.5091, 0.7179, 0.5486], ["O", 0.7359, 0.0468, 0.9499], ["Ta", 0.426, 0.574, 0.8355], ["O", 0.4896, 0.5951, 0.7791], ["O", 0.1277, 0.6783, 0.49], ["O", 0.9662, 0.7659, 0.5639], ["O", 0.6278, 0.5309, 0.8558], ["O", 0.1944, 0.8857, 0.6481], ["O", 0.0572, 0.2307, 0.8548], ["O", 0.5172, 0.4659, 0.5788], ["Zr", 0.2875, 0.8016, 0.7166], ["O", 0.9964, 0.0256, 0.8929], ["O", 0.0118, 0.7864, 0.9351], ["O", 0.5329, 0.1061, 0.7751]]}, "definitions": "The barrier for holes is the channel's valence edge less the insulator's, and that for electrons is the insulator's conduction edge less the channel's. By our own rule, the glass's valence edge passes over one filled level for every 20 anions, which in oxides usually puts it 0.2 to 0.7 eV under the highest, and with nitrogen can put it further. Its conduction edge passes over up to as many empty levels that are spread over fewer than ten atoms.", "run_times": ["r²SCAN and HSE06 on the channel's crystal in our DFT code (8 atoms): 15 s on 16 vCPUs (AMD EPYC).", "melt, quench and vibrations of the glass with PET-MAD, 6 runs (96 atoms): 2,016 to 2,925 s each on 4 vCPUs (AMD EPYC).", "r²SCAN relaxation of the glass in our DFT code, 6 runs (96 atoms): 234 to 653 s each on 16 vCPUs (AMD EPYC, Intel Xeon).", "levels of the glass in our DFT code, once with HSE06 and twice with dielectric-dependent PBE0, 6 runs (96 atoms): 194 to 673 s each on 16 vCPUs (AMD EPYC, Intel Xeon).", "melt and quench of the insulator on the channel with PET-MAD, 10 runs (212 atoms): 837 to 1,239 s each on 16 vCPUs (AMD EPYC).", "r²SCAN relaxation of the stack in our DFT code, 10 runs (212 atoms): 173 to 340 s each on 16 vCPUs (AMD EPYC, Intel Xeon)."]}